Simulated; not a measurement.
{"material": "amorphous SiO₂/largely crystalline HfO₂ with an oxide layer of 50% Nd and 50% Sc", "family": "dipole layers between amorphous silica and largely crystalline hafnia", "design": {"dopant": "Sc", "codopant": "Nd", "share": 50}, "added_cations_1e14_per_cm2": {"Nd": 3.63, "Sc": 3.63}, "method": "Learned potentials made this structure. NEP89 quenched the two films, and PET-MAD relaxed them, and then, with every mass set to 25 u, melted the middle of the stack at 5000 K, held it at 3200 K for 4.5 ps, cooled it to 1400 K in 9 ps and then to 100 K, and relaxed it. r²SCAN in our DFT code at 500 eV (PAW, Γ point, dipole correction) then relaxed it for up to 12 steps, towards 0.12 eV/Å. Atoms tagged 0 stayed where the potentials put them, and those tagged 2 moved as one body. The undoped stacks' and crystalline oxides' values were calculated beforehand in our DFT code, with the same PAW files. A threshold shift is the vacuum step of a blank, which is the same stack with a layer of HfO₂, less this stack's. The learned potential is poor for open 4f shells, so it melted La in place of Nd, and only the DFT relaxation tells the two apart. There Nd is trivalent, with its 4f electrons held in the core, so their levels are left out of the gap.", "check_against_measurements": "This method missed its check: for six elements, differences between mean shifts were 0.32 V off, where 0.25 was allowed and predicting no change gives 0.44. That supports a large change's direction, and not its size. The other quantities are unchecked. No measured shift was compared for Nd. Measured with Sc alone, in other stacks: −0.05 V for a whole film of its oxide, with fixed charge taken out (Adachi et al., ECS Transactions 11(4), 157, 2007).", "limits": "There is no silicon channel, gate metal or fixed charge, and the layer was put at the interface by hand. The potentials have no explicit long-range electrostatics. PET-MAD's energies favour large dipoles more than r²SCAN's do, so it probably exaggerates differences between layers. The slab's free faces can set its gap. The melt's height is fixed by an assumed volume for each oxide, which the added thickness mostly repeats.", "note": "This is one small glass. Its step scatters from glass to glass by 0.6 to 1.2 V, depending on the layer, so only the mean of many is a prediction. A state's shares are as our DFT code divides it among the atoms, and another division would give other shares.", "caution": "Some of these results are doubtful; see the notes after them.", "zero_of_the_shifts": "The blank only adds HfO₂ to HfO₂, which should shift nothing, yet its vacuum step lies 0.26 ± 0.05 V from that of the stack with no layer, for an unknown cause. So the zero of these shifts is unsure by about that much, and those from the blank were mostly more negative than the measured ones.", "threshold_shift_of_all_cells_V": {"mean": -0.433, "standard_error": 0.063, "cells": 128, "mean_from_the_stack_with_no_layer": -0.168}, "r2SCAN": {"vacuum_step_hafnia_less_silica_eV": -0.958, "slab_gap_eV": 4.589, "highest_filled_state_shares": {"O": 0.95, "Si": 0.0, "Hf": 0.05, "Sc": 0.0, "Nd": 0.0}, "lowest_empty_state_shares": {"O": 0.42, "Si": 0.01, "Hf": 0.53, "Sc": 0.03, "Nd": 0.02}, "threshold_shift_V": -0.627, "largest_force_left_eV_per_angstrom": 0.099, "dopants": {"Nd": {"effective_coordination_number": 4.97, "oxygen_bond_angstrom": 2.369, "share_of_its_oxygens_on_Si": 0.44, "share_of_its_oxygens_on_Hf": 0.56}, "Sc": {"effective_coordination_number": 4.34, "oxygen_bond_angstrom": 2.05, "share_of_its_oxygens_on_Si": 0.24, "share_of_its_oxygens_on_Hf": 0.71}}, "Si_O_Si_bridges": 43, "oxygens_on_one_Si": 10, "O_O_bonds": 0}, "structure_from_the_learned_potentials": {"cell_angstrom": [10.5, 10.5, 29.0], "elements": "O O Si O O O O Si O O O Si O O O Si O Si Si O O O O O O O Si O Si Si O O O Si O O Si O Si O Si O O O O Si O O Si O Si O O O O Si O O Si O O Si Si O O Si Si O Si Si O O O Hf O Hf O Hf Hf Hf Hf Hf O O O O O Hf O O O O O O O Hf O Hf O Hf O Hf O O Hf O Hf O Hf O O O Hf O O O O Hf O O O O O Hf O Hf Hf O O O Hf O Hf O O O O Hf O Hf O O O O O Sc O O O O Sc Nd Sc Nd O O Nd O O O O Nd Sc O", "tags": "01110110011110011111010011011001010100000110011000001100011110110000110111122212122222121112121122212221112212111122212212121121121111112222212111111111111111111111", "positions_angstrom": [[8.967, 6.445, 8.228], [1.498, 10.252, 12.781], [1.526, 3.629, 11.908], [4.957, 7.026, 9.537], [9.405, 0.626, 8.114], [6.158, 4.204, 15.138], [9.19, 6.556, 12.434], [9.169, 3.607, 6.359], [5.308, 5.463, 5.4], [4.766, 6.571, 14.569], [3.321, 7.338, 11.482], [8.338, 7.456, 13.462], [6.297, 1.202, 11.061], [7.286, 8.563, 7.991], [1.901, 3.538, 7.64], [0.308, 0.73, 12.258], [8.06, 10.097, 10.473], [2.054, 4.372, 9.008], [9.434, 10.309, 9.56], [3.179, 9.258, 9.745], [4.008, 9.13, 7.48], [3.617, 4.776, 9.226], [6.119, 5.39, 7.832], [0.86, 5.498, 8.901], [5.521, 8.985, 11.008], [9.505, 0.636, 13.201], [3.455, 10.267, 8.476], [9.232, 4.888, 10.345], [3.097, 10.485, 13.111], [6.698, 5.622, 6.281], [3.082, 10.198, 5.318], [10.446, 0.486, 10.652], [2.336, 0.606, 7.652], [7.134, 8.886, 11.095], [7.866, 4.524, 5.933], [3.339, 0.873, 14.472], [9.377, 0.523, 6.487], [7.292, 7.122, 5.925], [1.704, 3.716, 6.038], [3.676, 7.601, 5.185], [1.979, 0.696, 6.057], [0.992, 2.213, 12.446], [7.26, 6.424, 14.154], [3.804, 6.419, 7.364], [4.608, 0.813, 8.998], [5.911, 5.483, 14.165], [4.449, 2.92, 10.874], [8.884, 2.026, 6.034], [8.414, 7.812, 8.902], [9.402, 3.874, 7.944], [4.685, 5.792, 8.556], [0.396, 0.261, 5.909], [1.679, 3.483, 10.31], [3.79, 0.558, 11.745], [2.661, 4.949, 5.475], [9.754, 5.168, 8.849], [0.123, 4.007, 5.676], [0.491, 4.791, 12.33], [4.485, 3.625, 12.34], [3.502, 8.971, 13.657], [7.679, 7.562, 10.322], [7.172, 8.71, 6.357], [9.403, 5.018, 11.949], [8.483, 3.964, 12.697], [8.358, 9.813, 5.988], [4.127, 9.036, 5.864], [3.829, 6.07, 5.782], [2.122, 2.226, 5.481], [4.195, 8.152, 10.43], [4.782, 1.306, 10.626], [5.762, 9.239, 5.691], [9.73, 8.767, 9.107], [0.303, 1.729, 19.777], [5.328, 2.374, 15.421], [3.879, 1.742, 19.627], [3.813, 9.429, 22.281], [0.312, 5.548, 23.76], [2.06, 1.593, 23.384], [3.956, 8.586, 18.41], [7.309, 4.185, 22.291], [5.555, 5.854, 19.634], [2.062, 6.845, 23.389], [9.051, 5.596, 21.809], [7.313, 7.993, 23.815], [9.049, 0.345, 21.797], [0.311, 7.991, 23.811], [2.036, 9.49, 18.397], [0.311, 4.182, 22.286], [7.349, 4.464, 20.091], [6.726, 0.926, 14.897], [7.246, 1.772, 19.821], [5.564, 8.315, 22.0], [3.791, 4.431, 20.149], [2.06, 5.594, 21.805], [5.57, 9.846, 18.164], [0.196, 8.481, 18.532], [7.308, 2.74, 23.813], [7.31, 9.431, 22.281], [9.058, 3.069, 21.997], [9.034, 5.788, 19.63], [9.06, 8.315, 21.997], [0.31, 9.43, 22.282], [7.305, 0.298, 23.755], [0.254, 4.404, 20.105], [7.325, 8.437, 18.399], [3.579, 2.975, 16.177], [9.057, 1.594, 23.383], [5.559, 3.068, 21.999], [2.034, 0.575, 19.656], [5.562, 5.597, 21.807], [3.877, 9.743, 20.16], [5.609, 7.31, 18.111], [0.206, 3.143, 18.194], [5.696, 2.104, 17.503], [3.812, 0.295, 23.754], [2.062, 3.066, 21.994], [0.311, 2.738, 23.806], [9.033, 0.681, 19.658], [5.558, 0.346, 21.795], [3.811, 7.99, 23.811], [7.322, 6.95, 19.891], [2.061, 8.316, 21.997], [0.466, 3.156, 16.168], [5.562, 6.844, 23.393], [7.339, 9.712, 20.09], [3.839, 3.238, 18.226], [5.559, 1.591, 23.384], [3.562, 6.926, 19.51], [2.058, 4.439, 18.13], [0.303, 0.298, 23.754], [5.593, 0.628, 19.69], [9.033, 7.223, 18.055], [2.038, 5.596, 19.754], [0.254, 9.75, 20.189], [0.446, 6.919, 19.74], [2.002, 1.788, 17.928], [7.308, 5.548, 23.771], [9.06, 6.846, 23.393], [3.808, 2.738, 23.813], [3.811, 4.182, 22.288], [2.058, 0.343, 21.801], [0.907, 7.678, 16.824], [3.811, 5.548, 23.763], [8.985, 1.938, 17.945], [9.141, 9.797, 18.143], [1.865, 1.776, 15.886], [1.566, 6.996, 14.437], [3.64, 8.71, 16.418], [7.374, 8.882, 16.381], [0.819, 10.485, 15.752], [3.162, 6.848, 13.321], [8.975, 10.464, 15.734], [1.902, 8.81, 15.432], [10.328, 6.127, 15.722], [5.503, 4.481, 18.213], [5.129, 2.564, 13.357], [5.521, 8.942, 15.187], [5.372, 4.985, 12.654], [9.111, 4.538, 18.016], [7.481, 8.659, 12.705], [9.292, 8.011, 14.622], [7.524, 1.896, 12.725], [7.314, 3.235, 18.407], [2.929, 4.122, 12.63]]}, "structure_after_r2SCAN": {"cell_angstrom": [10.5, 10.5, 29.0], "elements": "O O Si O O O O Si O O O Si O O O Si O Si Si O O O O O O O Si O Si Si O O O Si O O Si O Si O Si O O O O Si O O Si O Si O O O O Si O O Si O O Si Si O O Si Si O Si Si O O O Hf O Hf O Hf Hf Hf Hf Hf O O O O O Hf O O O O O O O Hf O Hf O Hf O Hf O O Hf O Hf O Hf O O O Hf O O O O Hf O O O O O Hf O Hf Hf O O O Hf O Hf O O O O Hf O Hf O O O O O Sc O O O O Sc Nd Sc Nd O O Nd O O O O Nd Sc O", "tags": "01110110011110011111010011011001010100000110011000001100011110110000110111122212122222121112121122212221112212111122212212121121121111112222212111111111111111111111", "positions_angstrom": [[8.967, 6.445, 8.228], [1.442, 10.262, 12.753], [1.51, 3.611, 11.855], [5.017, 7.053, 9.473], [9.405, 0.626, 8.114], [5.986, 4.261, 15.027], [9.235, 6.57, 12.386], [9.169, 3.607, 6.359], [5.308, 5.463, 5.4], [4.886, 6.803, 14.46], [3.295, 7.209, 11.31], [8.364, 7.462, 13.423], [6.243, 1.108, 11.09], [7.286, 8.563, 7.991], [1.901, 3.538, 7.64], [0.262, 0.751, 12.189], [8.052, 10.093, 10.426], [2.042, 4.374, 9.002], [9.431, 10.298, 9.538], [3.181, 9.259, 9.739], [4.008, 9.13, 7.48], [3.585, 4.818, 9.237], [6.119, 5.39, 7.832], [0.86, 5.498, 8.901], [5.503, 8.959, 11.006], [9.389, 0.705, 13.025], [3.455, 10.267, 8.476], [9.214, 4.87, 10.325], [3.072, 10.56, 12.922], [6.698, 5.622, 6.281], [3.082, 10.198, 5.318], [10.475, 0.493, 10.589], [2.336, 0.606, 7.652], [7.12, 8.895, 11.078], [7.866, 4.524, 5.933], [3.42, 0.909, 14.302], [9.377, 0.523, 6.487], [7.292, 7.122, 5.925], [1.704, 3.716, 6.038], [3.676, 7.601, 5.185], [1.979, 0.696, 6.057], [1.0, 2.202, 12.467], [7.382, 6.335, 14.088], [3.804, 6.419, 7.364], [4.608, 0.813, 8.998], [5.92, 5.604, 14.102], [4.619, 3.046, 10.697], [8.884, 2.026, 6.034], [8.414, 7.812, 8.902], [9.402, 3.874, 7.944], [4.685, 5.792, 8.556], [0.396, 0.261, 5.909], [1.647, 3.43, 10.263], [3.62, 0.778, 11.572], [2.661, 4.949, 5.475], [9.754, 5.168, 8.849], [0.123, 4.007, 5.676], [0.458, 4.74, 12.308], [4.511, 3.771, 12.15], [3.587, 9.055, 13.26], [7.68, 7.565, 10.319], [7.172, 8.71, 6.357], [9.379, 5.021, 11.921], [8.427, 3.992, 12.656], [8.358, 9.813, 5.988], [4.127, 9.036, 5.864], [3.829, 6.07, 5.782], [2.122, 2.226, 5.481], [4.2, 8.128, 10.379], [4.787, 1.388, 10.56], [5.762, 9.239, 5.691], [9.738, 8.76, 9.093], [-0.047, 1.991, 19.354], [5.036, 2.434, 15.155], [3.502, 2.01, 19.198], [3.459, 9.706, 21.79], [-0.042, 5.825, 23.269], [1.706, 1.87, 22.893], [3.568, 8.821, 17.962], [6.955, 4.462, 21.8], [5.184, 6.119, 19.157], [1.708, 7.122, 22.898], [8.697, 5.872, 21.318], [6.959, 8.27, 23.324], [8.695, 0.622, 21.306], [-0.043, 8.268, 23.32], [1.685, 9.77, 17.964], [-0.043, 4.459, 21.795], [7.035, 4.72, 19.582], [6.563, 1.009, 14.714], [6.894, 2.04, 19.373], [5.21, 8.592, 21.509], [3.385, 4.689, 19.651], [1.706, 5.871, 21.314], [5.184, 10.086, 17.544], [-0.14, 8.721, 18.109], [6.954, 3.017, 23.322], [6.956, 9.708, 21.79], [8.704, 3.346, 21.506], [8.698, 6.066, 19.173], [8.706, 8.592, 21.506], [-0.044, 9.707, 21.791], [6.951, 0.575, 23.264], [-0.066, 4.65, 19.626], [6.979, 8.65, 17.956], [3.27, 3.162, 15.757], [8.703, 1.871, 22.892], [5.205, 3.345, 21.508], [1.687, 0.841, 19.205], [5.208, 5.874, 21.316], [3.568, 10.018, 19.662], [5.24, 7.57, 17.675], [-0.128, 3.4, 17.809], [5.305, 2.27, 17.248], [3.458, 0.572, 23.263], [1.708, 3.342, 21.503], [-0.043, 3.015, 23.315], [8.673, 0.951, 19.182], [5.204, 0.622, 21.304], [3.457, 8.267, 23.32], [6.935, 7.19, 19.453], [1.707, 8.592, 21.506], [0.219, 3.441, 15.708], [5.208, 7.121, 22.902], [6.954, 9.995, 19.573], [3.455, 3.512, 17.811], [5.205, 1.868, 22.893], [3.22, 7.188, 19.094], [1.678, 4.792, 17.585], [-0.051, 0.575, 23.262], [5.24, 0.903, 19.123], [8.694, 7.552, 17.765], [1.666, 5.911, 19.262], [-0.114, 10.02, 19.719], [0.092, 7.207, 19.39], [1.641, 2.093, 17.511], [6.954, 5.825, 23.28], [8.706, 7.122, 22.902], [3.454, 3.014, 23.322], [3.457, 4.459, 21.796], [1.704, 0.62, 21.31], [0.713, 7.672, 16.607], [3.457, 5.824, 23.272], [8.647, 2.29, 17.551], [8.819, 10.089, 17.647], [1.544, 1.946, 15.491], [1.606, 6.946, 14.189], [3.206, 8.823, 16.003], [7.141, 8.856, 15.936], [0.564, 10.634, 15.445], [3.282, 6.965, 13.199], [8.731, 10.351, 15.28], [1.452, 8.81, 15.1], [10.519, 5.849, 15.42], [5.128, 4.727, 17.755], [5.134, 2.68, 13.14], [5.186, 9.299, 15.036], [5.306, 5.154, 12.572], [8.925, 4.898, 17.498], [7.49, 8.663, 12.682], [9.398, 8.104, 14.473], [7.426, 1.989, 12.689], [6.96, 3.502, 17.95], [2.935, 4.103, 12.488]]}, "notes_on_the_results": {"known_limit": "Where our DFT code holds a lanthanide's 4f shell in the core, it uses pslibrary's PAW files with an added f projector. That projector was set by agreement with VASP, so a repeat in VASP isn't wholly independent. "}, "run_times": ["melt and quench of 2 cells with the learned potential PET-MAD, 64 runs (164 atoms): 2,202 to 6,378 s each on 4 vCPUs (AMD EPYC, Intel Xeon).", "r²SCAN relaxation in our DFT code, 128 runs (164 atoms): 132 to 704 s each on 16 vCPUs (AMD EPYC, Intel Xeon).", "HSE06 single point in our DFT code, 4 runs (164 atoms): 435 to 778 s each on 16 vCPUs (AMD EPYC)."]}